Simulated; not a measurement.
{"formula": "Ti2NiP5", "space_group": "Pnma", "property": "relaxed structure and formation energy", "method": {"name": "r²SCAN", "program": "dft", "known_error": "On compounds other than oxides and halides in our tests, it missed measured formation enthalpies by 0.06 eV per atom and volumes by 1.6% on average. Its competing phases and elements may have used any of our builds. Put on one zero, their energies agreed within 0.13 meV per atom in nine of ten, but about one magnetic run in fifty ended in another state."}, "notes": ["A learned potential took the relaxation's first steps, and DFT finished it. No distortion of lower symmetry was looked for, except any that an order of spins or orbitals brings, so the crystal may be unstable against one.", "The hull is built from a list of measured and predicted phases of these elements, in the same method. Most of those were relaxed by a learned potential and then loosely by DFT, which in a few left the potential's cell as it was.", "In our tests the cohesive energies of 22 transition metals missed by 0.4 eV per atom on average, and a compound carries its elements' errors in proportion.", "The states at the Fermi level are averaged over about 0.1 eV.", "A label such as Ti1 counts that element's sites, in the structure's order.", "The formation energy is relative to ω-Ti (lower in r²SCAN than its usual form), ferromagnetic fcc Ni and black P (measured enthalpies usually start from red P or else from white P, which lies higher).", "Our list of phases has no other structure of this formula, so none was compared."], "structure": {"cell": {"a": 11.128, "b": 3.323, "c": 12.413}, "sites": [["Ti", "4c", 0.0964, 0.25, 0.234], ["Ti", "4c", 0.344, 0.25, 0.401], ["Ni", "4c", 0.3451, 0.25, 0.1709], ["P", "4c", 0.0666, 0.25, 0.0353], ["P", "4c", 0.0736, 0.25, 0.769], ["P", "4c", 0.2829, 0.25, 0.6131], ["P", "4c", 0.3241, 0.25, 0.8742], ["P", "4c", 0.4375, 0.25, 0.018]], "relaxed_in": "r²SCAN", "before_relaxation": {"source": "a calculated one from the Materials Project", "space_group": "Pnma", "cell": {"a": 11.127, "b": 3.322, "c": 12.407}, "sites": [["Ti", "4c", 0.0963, 0.25, 0.2341], ["Ti", "4c", 0.3438, 0.25, 0.401], ["Ni", "4c", 0.3448, 0.25, 0.1707], ["P", "4c", 0.0664, 0.25, 0.0353], ["P", "4c", 0.0738, 0.25, 0.7687], ["P", "4c", 0.2827, 0.25, 0.6131], ["P", "4c", 0.3243, 0.25, 0.8745], ["P", "4c", 0.4377, 0.25, 0.0178]]}}, "values": {"formation_energy_eV_per_atom": -0.825, "energy_above_hull_meV_per_atom": 0, "cohesive_energy_eV_per_atom": 4.69, "band_gap_eV": 0.0, "states_at_fermi_level_per_eV_per_atom": 0.24, "unenhanced_sommerfeld_coefficient_mJ_per_K2_per_mol_of_atoms": 0.56, "density_g_per_cm3": 4.48, "volume_Å3_per_atom": 14.34, "magnetic_order": "none", "dimensions_of_bonding": 3, "is_polar": false, "nearest_neighbours_Å": {"Ni–P": 2.16, "P–P": 2.19, "Ti–P": 2.49}, "neighbours": {"Ti1": "7 P at 2.49 to 2.61 Å and 2 Ni at 2.88 and 3.04 Å", "Ti2": "8 P at 2.51 to 2.72 Å and 1 Ni at 2.86 Å", "Ni": "5 P (1 at 2.16, 2 at 2.25 and 2 at 2.30 Å) and 3 Ti (1 at 2.86, 1 at 2.88 and 1 at 3.04 Å) [NiP₅ square pyramid]", "P1": "4 P (2 at 2.39 and 2 at 2.55 Å) and 4 Ti (1 at 2.49, 2 at 2.56 and 1 at 2.60 Å)", "P2": "2 Ni at 2.25 Å (95° apart) and 4 Ti (2 at 2.51 and 2 at 2.52 Å)", "P3": "2 Ni at 2.30 Å (92° apart), 2 P at 2.55 Å and 3 Ti (2 at 2.61 and 1 at 2.72 Å)", "P4": "1 P at 2.19 Å and 4 Ti (2 at 2.52 and 2 at 2.56 Å)", "P5": "1 Ni at 2.16 Å and 3 P (1 at 2.19 and 2 at 2.21 Å)"}, "shortest_distances_of_other_pairs_Å": {"Ti–Ti": 3.27, "Ni–Ni": 3.32}, "lowest_mixture_of_other_formulas": [{"formula": "NiP3", "space_group": "Im-3", "share_of_atoms": 0.5, "formation_energy_eV_per_atom": -0.333, "structure_is_from": "the Materials Project"}, {"formula": "TiP", "space_group": "P6_3/mmc", "share_of_atoms": 0.5, "formation_energy_eV_per_atom": -1.314, "structure_is_from": "the Materials Project"}], "energy_above_that_mixture_meV_per_atom": -2}, "notes_on_the_results": {"notes": ["Through its 7 P, Ti1 shares faces with 3 Ti, edges with 3 Ti and 2 Ni, and corners with 4 Ti and 4 Ni. Through its 8 P, Ti2 shares faces with 3 Ti, edges with 5 Ti and 1 Ni, and corners with 4 Ti and 4 Ni. Through its 5 P, Ni shares edges with 3 Ti and 2 Ni, and corners with 8 Ti.", "The relaxed crystal is itself among the listed phases, one from the Materials Project, and the Materials Project or the COD lists a sample in its space group.", "No lower state came from starting with parallel spins."]}, "run_times": {"relaxation_and_ground_state": ["The learned potential PET-OMat, first guess at the structure, which DFT may not use (32 atoms): 8 s on 4 vCPUs (Intel Xeon).", "r²SCAN single point (32 atoms, 24 k-points, spin-polarised): 38 s on 4 vCPUs (AMD EPYC).", "r²SCAN single point, 4 runs (32 atoms): from 10 s (84 k-points, light settings) to 19 s (198 k-points) on 16 vCPUs (AMD EPYC), summing to 62 s.", "r²SCAN relaxation (32 atoms, 108 k-points, 7 steps): 26 s on 16 vCPUs (AMD EPYC).", "r²SCAN single point with band energies (32 atoms, 108 k-points, bands at 129 k-points): 35 s on 16 vCPUs (AMD EPYC).", "Together these used 36 vCPU-minutes."]}}